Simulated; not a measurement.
{"formula": "Fe3Rh4Al", "space_group": "Pmmm", "property": "magnetic ground state among collinear orders", "method": {"name": "r²SCAN", "program": "dft", "known_error": "On metals of V to Ni other than oxides and halides in our tests, it told rightly whether a magnet has a net moment or is an antiferromagnet in 82 of 96, made strong magnets' net moments 14% too large on average, and gave moments to 13 of 22 that have no magnetic order. Its competing phases and elements may have used any of our builds. Put on one zero, their energies agreed within 0.13 meV per atom in nine of ten, but about one magnetic run in fifty ended in another state."}, "notes": ["The moments are spins alone, and a site's is that within a sphere whose radius is about 0.4 of its atom's shortest bond.", "A label such as Fe1 counts that element's sites, in the structure's order.", "Moments that are too large can reverse the polarisation's sign, as they do in iron.", "r²SCAN puts the magnetic metals Cr, Fe and Co too low in energy beside many of their compounds, so one that has been made can seem unstable, most of all where that element is among its competing phases.", "In our tests r²SCAN made most magnetic metals' net moments too large, a few by over half. A weak moment can be several times too large, and even a large one may not be real."], "caution": "Some of these results are doubtful; see the notes after them.", "structure": {"cell": {"a": 2.971, "b": 4.23, "c": 8.492}, "sites": [["Fe", "1a", 0, 0, 0], ["Fe", "2r", 0, 0.5, 0.2491], ["Rh", "1f", 0.5, 0.5, 0], ["Rh", "1h", 0.5, 0.5, 0.5], ["Rh", "2s", 0.5, 0, 0.252], ["Al", "1c", 0, 0, 0.5]], "relaxed_in": "r²SCAN", "starting_structure": "a calculated one from the Alexandria database"}, "values": {"magnetic_order": "ferromagnetic", "kind_of_order_is_decided_in_this_method": true, "net_moment_μB_per_formula_unit": 13.18, "magnetisation_T": 1.44, "site_moments_μB": {"Fe1": 3.42, "Fe2": 3.41, "Rh1": 1.07, "Rh2": 0.63, "Rh3": 0.84, "Al": -0.04}, "spin_polarisation_at_fermi_level_percent": -75, "list_of_orders": [{"order": "parallel spins", "energy_meV_per_magnetic_atom": 0}, {"order": "spins opposed in all of the Fe1–Fe1 pairs at 2.97 Å, all of the Fe1–Fe2 pairs at 2.99 Å and none of the Fe2–Fe2 pairs at 4.26 Å", "energy_meV_per_magnetic_atom": 32}, {"order": "spins opposed in none of the Fe1–Fe1 pairs at 2.97 Å, none of the Fe1–Fe2 pairs at 2.99 Å and all of the Fe2–Fe2 pairs at 4.26 Å", "energy_meV_per_magnetic_atom": 51}]}, "ground_state": {"method": "r²SCAN", "program": "dft", "energy_above_hull_meV_per_atom": 14}, "notes_on_the_results": {"notes": ["By their coarse meshes of k-points, the list's energies can be several meV off.", "The polarisation is averaged over about 0.1 eV, and is negative since it favours the minority spin.", "This is the lowest state found from 19 collinear starts. The list's distances and energies, per Fe, are from rougher runs with fewer k-points, on the structure relaxed from parallel spins. With the two compared states relaxed and with the full k-points, the best other state lies 29 meV per Fe higher. The list leaves out further states, from +64 up.", "The ground state leaves out spin–orbit coupling, which is strong on Rh, and can change or remove the moments, and with them the order and any gap."]}}